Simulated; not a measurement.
{"material": "bilayer MnBr₂", "family": "bilayers of layered halides, oxides and other crystals", "design": {"layer": "MnBr2"}, "joint": "bilayer MnBr₂", "method": "Two layers in vacuum, at 0 K, with their atoms and lattice relaxed in r²SCAN+rVV10 (PAW, 500 eV, and 700 eV for the lattice). They are also pressed up to 1.2 Å closer and relaxed again, and the lower minimum is kept. Stiffnesses are those between the layers' centres of mass, with each plane of atoms free to move as a whole, and that for shear is the mean of two directions. The parted layers keep the joint's lattice. Where a crystal has two unlike gaps that alternate, only one is calculated. Band gaps are found on a k-mesh, where any spin–orbit shift is r²SCAN's, and any shift to HSE06 is interpolated from a mesh that may be coarser. Energies and forces have no spin–orbit coupling or dipole correction. No other stacking, magnetic order or charge-density wave is sought.", "check_against_measurements": {"summary": "The gap was compared with those of 43 bulk crystals (Crystallography Open Database), 36 of them with halogens outermost. On the 40 that gave a value it was 0.02 Å too wide on average, and 0.11 Å off in a change between two of them, against 1.0 Å for predicting none. Only three had gaps under 2 Å, which came out about 0.16 Å too narrow, and without them the error is 0.09 Å against 0.46. All but one had at most 8 atoms in a layer's cell, as only half of the list does. The comparison leaves out hydroxides, which are unchecked, and five layers with pnictogens outermost that had been compared earlier, one of which was 1.1 Å wider than its bulk crystal. The stiffnesses were compared with 13 crystals' each, nearly all from a bulk crystal's elastic constants or vibrations, which needn't be a bilayer's. A change in the shear stiffness was off by a factor of 2.3, against 2.7 for predicting none, and one in the normal stiffness by a factor of 2.6, which is no better than predicting none. Without that same pnictogen the factors are 1.5 and 1.9. The work of separation is unchecked.", "properties": {"gap between the layers": {"bar": "met", "least_change_taken_as_resolved": "0.35 Å"}}, "failed": {"normal stiffness": "an error in a change of 0.96 in the logarithm, against a bar of 0.25 and 0.88 for predicting no change"}}, "start": "The layers began as they lie in a library's structure of the crystal, in space group 164, which a learned potential had relaxed. Their gap began at 3.63 Å. Once relaxed, they were pressed 1.2 Å closer and relaxed again, which led to the same energy, within 0.002 J/m².", "spins": "The spins began parallel. In one layer as it began, they lower the cell's energy by 3.89 eV. The cell's moment is 10.00 μB.", "k_mesh": [16, 16], "values": {"normal_stiffness_GPa_per_nm": 40.4, "breathing_mode_per_cm": 28.5, "breathing_mode_share_of_rigid_motion": 1.0, "shear_stiffness_GPa_per_nm": 9.7, "shear_modes_per_cm": [14.0, 14.0], "gap_between_outermost_nuclei_angstrom": 3.236, "nearest_atoms": "Br–Br", "nearest_distance_angstrom": 3.92, "work_of_separation_J_per_m2": 0.195, "rigid_pull_angstrom_and_J_per_m2": [[-0.3595, 0.0403], [-0.1795, 0.0083], [0.0005, 0.0], [0.1805, 0.0057], [0.3605, 0.0189], [0.5405, 0.0355], [0.7205, 0.0528], [0.9005, 0.0695], [1.0805, 0.0848]], "one_layer_as_it_lies_in_the_joint": {"method": "HSE06 without spin–orbit coupling", "band_gap_eV": 4.06}, "bilayer": {"method": "HSE06 without spin–orbit coupling", "band_gap_eV": 4.01}}, "structure_before_relaxing": {"lattice_angstrom": [[3.9177, 0.0, 0.0], [-1.9588, 3.3928, 0.0], [0.0, 0.0, 25.92]], "symbols": ["Mn", "Br", "Br", "Mn", "Br", "Br"], "positions_angstrom": [[0.0, 0.0, 9.658], [1.959, 1.131, 8.17], [0.0, 2.262, 11.146], [0.0, 0.0, 16.262], [1.959, 1.131, 14.774], [0.0, 2.262, 17.75]], "layer": [0, 0, 0, 1, 1, 1]}, "structure": {"lattice_angstrom": [[3.8385, 0.0, 0.0], [-1.9192, 3.3242, 0.0], [0.0, 0.0, 25.92]], "symbols": ["Mn", "Br", "Br", "Mn", "Br", "Br"], "positions_angstrom": [[0.0, 0.0, 9.828], [1.919, 1.108, 8.314], [0.0, 2.216, 11.342], [0.0, 0.0, 16.091], [1.919, 1.108, 14.578], [0.0, 2.216, 17.606]], "layer": [0, 0, 0, 1, 1, 1]}, "run_times": ["r²SCAN+rVV10 single points (3 atoms): 5 s on 4 vCPUs (AMD EPYC).", "r²SCAN+rVV10 single points (3 atoms): 4 s on 16 vCPUs (AMD EPYC).", "r²SCAN+rVV10 relaxation of the lattice in the DFT code, 2 runs (6 atoms): 46 to 71 s each on 16 vCPUs (AMD EPYC).", "r²SCAN+rVV10 relaxation, 3 runs (3 to 6 atoms): 7 to 20 s each on 16 vCPUs (AMD EPYC, Intel Xeon).", "r²SCAN+rVV10 single points, 13 runs (6 atoms): 20 to 143 s each on 16 vCPUs (AMD EPYC, Intel Xeon).", "r²SCAN+rVV10 band edges, 4 runs (3 to 6 atoms): 4 to 20 s each on 16 vCPUs (AMD EPYC, Intel Xeon).", "HSE06 band edges, 2 runs (3 to 6 atoms): 74 to 130 s each on 16 vCPUs (AMD EPYC)."]}